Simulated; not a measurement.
{"formula": "CH4N5Cl", "space_group": "Cc", "property": "relaxed structure and formation energy", "method": {"name": "r²SCAN+rVV10", "program": "dft", "known_error": "On molecular and organic crystals with hydrogen in our tests, none with a Hubbard U, it put 14 formation energies 0.1 eV per atom below their measured enthalpies, and made volumes 5% too small, on average. Its competing phases and elements may have used any of our builds. Put on one zero, their energies agreed within 0.13 meV per atom in nine of ten, but about one magnetic run in fifty ended in another state."}, "notes": ["The hull is built from a list of measured and predicted phases of these elements, in the same method. Most of those were relaxed by a learned potential and then loosely by DFT, which in a few left the potential's cell as it was.", "The formation energy leaves out zero-point energy, which matters with so much hydrogen, and in our tests those of compounds rich in N–H bonds lay 0.06 to 0.19 eV per atom below their measured enthalpies.", "The cohesive energy is relative to free atoms, and not to free molecules.", "An organic compound can lie far above the hull and still keep, since its bonds change only over high barriers.", "A label such as H1 counts that element's sites, in the structure's order.", "The formation energy is relative to graphite, H₂ molecules, N₂ molecules and Cl₂ molecules.", "Our list of phases has no other structure of this formula, so none was compared.", "In a crystal of molecules, the gap in r²SCAN+rVV10 was typically 35 to 45% narrower than by G₀W₀ in our tests."], "values": {"formation_energy_eV_per_atom": -0.14, "energy_above_hull_meV_per_atom": 262, "cohesive_energy_eV_per_atom": 3.99, "band_gap_eV": 3.92, "gap_is_direct": false, "least_direct_gap_eV": 4.0, "density_g_per_cm3": 1.61, "volume_Å3_per_atom": 11.37, "magnetic_order": "none", "dimensions_of_bonding": 0, "is_polar": true, "nearest_neighbours_Å": {"H–N": 1.02, "N–N": 1.12, "C–N": 1.31, "H–Cl": 2.14}, "neighbours": {"C": "3 N (1 at 1.31, 1 at 1.32 and 1 at 1.39 Å)", "H1 and H4": "1 N at 1.02 Å, facing 1 Cl at 2.29 to 2.30 Å (N–H···Cl 150 to 151°)", "H2 and H3": "1 N at 1.03 Å, facing 1 Cl at 2.14 to 2.15 Å (N–H···Cl 174 to 176°)", "N1 and N3": "2 H at 1.02 to 1.03 Å (119 to 121° apart) and 1 C at 1.31 to 1.32 Å", "N2": "2 N at 1.12 and 1.24 Å (170° apart)", "N4": "1 N at 1.12 Å", "N5": "1 N at 1.24 Å and 1 C at 1.39 Å (N–N–C 116°)", "Cl": "2 H at 2.14 and 2.15 Å (121° apart)"}, "lowest_mixture_of_other_formulas": [{"formula": "NH4Cl", "space_group": "P-43m", "share_of_atoms": 0.545, "formation_energy_eV_per_atom": -0.706, "structure_is_from": "the Materials Project"}, {"formula": "N2", "space_group": "P4_2/mnm", "share_of_atoms": 0.364, "formation_energy_eV_per_atom": -0.047, "structure_is_from": "the Materials Project"}, {"formula": "C", "share_of_atoms": 0.091}], "energy_above_that_mixture_meV_per_atom": 262}, "measured": ["Measured at an unlisted temperature: a = 5.116 Å, b = 10.737 Å, c = 9.707 Å and β = 92.20° (Henke and Baernighausen, Acta Crystallographica B 28, 1100, 1972; COD 2106978). The relaxed volume is 6.1% smaller. In the measured cell, the relaxed fractional coordinates put every atom but H within 0.07 Å of its measured place, and every H within 0.17 Å. A measured place of H is often rough, above all where it was found with X-rays, which hardly see H and put it too near the atom that it is bonded to.", "Measured: volume 12.11 Å³/atom (diffraction)."], "structure": {"cell": {"a": 4.906, "b": 10.819, "c": 9.474, "beta": 95.76}, "sites": [["C", "4a", 0, 0.0547, 0], ["H", "4a", 0.1629, 0.2233, 0.0303], ["H", "4a", 0.2023, 0.4946, 0.1189], ["H", "4a", 0.2807, 0.1418, 0.8875], ["H", "4a", 0.2975, 0.3473, 0.6361], ["N", "4a", 0.1755, 0.1426, 0.9758], ["N", "4a", 0.2057, 0.086, 0.3745], ["N", "4a", 0.3139, 0.4314, 0.5893], ["N", "4a", 0.3756, 0.1256, 0.3177], ["N", "4a", 0.4979, 0.4408, 0.9331], ["Cl", "4a", 0.4713, 0.156, 0.6944]], "relaxed_in": "r²SCAN+rVV10", "before_relaxation": {"source": "a measured one from the Crystallography Open Database", "space_group": "Cc", "cell": {"a": 5.116, "b": 10.737, "c": 9.707, "beta": 92.2}, "sites": [["C", "4a", 0, 0.0513, 0], ["H", "4a", 0.1651, 0.211, 0.0226], ["H", "4a", 0.2231, 0.49, 0.1146], ["H", "4a", 0.2611, 0.13, 0.8936], ["H", "4a", 0.3001, 0.359, 0.6346], ["N", "4a", 0.168, 0.1381, 0.973], ["N", "4a", 0.2035, 0.0903, 0.3741], ["N", "4a", 0.3176, 0.4352, 0.5904], ["N", "4a", 0.3801, 0.1281, 0.3182], ["N", "4a", 0.4955, 0.4358, 0.9344], ["Cl", "4a", 0.4591, 0.1567, 0.6896]]}}, "notes_on_the_results": {"notes": ["DFT reaches this structure both by itself and after a learned potential has taken the relaxation's first steps. No distortion of lower symmetry was looked for, except any that an order of spins or orbitals brings, so the crystal may be unstable against one.", "Its volume ends 6% smaller than in the measured structure from which it began. The calculation leaves out thermal and zero-point expansion.", "The strongest bonds, judged by their lengths, form separate CH₄N₅ groups and single Cl atoms, and the shortest contact between those is H–Cl at 2.14 Å. Between atoms other than H it is N–N at 3.16 Å.", "No moments survive from a start with parallel spins.", "The band gap is indirect, from Γ to a point near k = (0.49, 0.05, −0.13). The least direct gap lies at the zone-boundary point k = (0.5, 0.5, 0). Here k is in the reciprocal axes of the conventional cell."]}, "run_times": {"relaxation_and_ground_state": ["The learned potential PET-MAD, first guess at the structure, which DFT may not use (22 atoms): 15 s on 4 vCPUs (AMD EPYC).", "r²SCAN+rVV10 single point, 2 runs (22 atoms, spin-polarised): 8 s (40 k-points) and 9 s (45 k-points) on 16 vCPUs (AMD EPYC).", "r²SCAN+rVV10 relaxation, 5 runs (22 atoms): from 6 s (40 k-points, 2 steps) to 18 s (45 k-points, 13 steps) on 16 vCPUs (AMD EPYC), summing to 56 s.", "r²SCAN+rVV10 single point with band energies, 3 runs (22 atoms, 40 k-points): from 7 s (bands at 17 k-points) to 16 s (bands at 109 k-points) on 16 vCPUs (AMD EPYC), summing to 33 s.", "Together these used 29 vCPU-minutes."]}}